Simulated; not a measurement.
{"material": "amorphous Nb₀.₈Sn₀.₂O₁.₇₅N₀.₄₄ on 4H-SiC", "family": "amorphous insulators on GaN and silicon carbide", "design": {"channel": "4H-SiC", "host": "Nb", "guest": "Sn", "share": 0.2, "nitrogen": 0.2}, "what": "band alignment of amorphous Nb₀.₈Sn₀.₂O₁.₇₅N₀.₄₄ on 4H-SiC(0001)", "method": "The line-up is the mean of 10 stacks in r²SCAN, and the insulator's edges are the median of 6 vibrating cells in dielectric-dependent PBE0. All were quenched with the learned potential PET-MAD. The channel's edges are HSE06's, with spin–orbit coupling. The code is our DFT code, but for the channel's lattice and spin–orbit shift and the permittivity, which are VASP's. The interfaces are abrupt, with no interlayer. A stack has a gap if r²SCAN gives it over 0.3 eV at its one k-point. The others are averaged in, and the barriers are unsound if they are the majority. The optical permittivity is from r²SCAN in VASP.", "check_against_measurements": {"summary": "Barriers for holes were compared with 18 photoemission values from three groups, mostly of simple oxides on GaN. A change of insulator within one group's values was 0.63 eV off, against 1.03 eV for predicting no change, but among the metal oxides alone it was hardly better than predicting no change. Barriers for electrons failed the same check (1.6 eV off, no better than no change), and oxynitrides, the interface's own dipole and the other properties are unchecked.", "properties": {"barrier for holes": {"bar": "missed, with an error in a change of 0.63 eV, where 0.5 was allowed and predicting no change gives 1.03", "least_change_taken_as_resolved": "0.65 eV"}}, "failed": {"barrier for electrons": "an error in a change of 1.63 eV, against a bar of 0.50 and 1.60 for predicting no change"}}, "known_limit": "Against 12 measured cases on GaN and SiC, ten of this method's conduction edges were within about 0.8 eV, as often high as low. MgO's was about 3 eV too low, and that of an oxide of Al and Ti 1.5 eV too high. So a change in the barrier for electrons between insulators was no better than predicting none.", "caveats": ["By our own rule, a cell is partly crystallised if its cations' strongest Bragg peak is over half a perfect crystal's. Glassy ones have 0.15 to 0.4 of it, and some lie between.", "The hybrid's gaps of these glasses can miss those of real films by about 2 eV either way. Silica's is 9.9 eV against a measured 8.9 (Afanas'ev and Stesmans, 2000), and MgO's barriers on GaN are 2.3 eV for holes and 0.1 for electrons, against a measured 1.2 and 2.8 (Supardan and colleagues, 2019)."], "percent_of_stacks_with_a_gap": 60.0, "channel_gap_ev": 3.137, "values": {"electron_barrier_ev": -0.712, "hole_barrier_ev": 1.356, "insulator_gap_ev": 3.781}, "standard_errors_of_sampling": {"electron_barrier_ev": 0.123, "hole_barrier_ev": 0.13, "insulator_gap_ev": 0.139}, "partly_crystallised_but_counted_with_the_rest": {"stacks": "0 of 10", "cells_of_the_glass": "0 of 6"}, "definitions": "The barrier for holes is the channel's valence edge less the insulator's, and that for electrons is the insulator's conduction edge less the channel's. By our own rule, the glass's valence edge passes over one filled level for every 20 anions, which in oxides usually puts it 0.2 to 0.7 eV under the highest, and with nitrogen can put it further. Its conduction edge passes over up to as many empty levels that are spread over fewer than ten atoms.", "run_times": ["r²SCAN and HSE06 on the channel's crystal in our DFT code (8 atoms): 8 s on 16 vCPUs (Intel Xeon).", "melt, quench and vibrations of the glass with PET-MAD, 6 runs (102 atoms): 1,849 to 1,999 s each on 4 vCPUs (AMD EPYC).", "r²SCAN relaxation of the glass in our DFT code, 6 runs (102 atoms): 326 to 977 s each on 16 vCPUs (Intel Xeon).", "levels of the glass in our DFT code, once with HSE06 and twice with dielectric-dependent PBE0, 6 runs (102 atoms): 432 to 887 s each on 16 vCPUs (Intel Xeon).", "melt and quench of the insulator on the channel with PET-MAD, 10 runs (274 atoms): 1,316 to 1,963 s each on 16 vCPUs (AMD EPYC).", "r²SCAN relaxation of the stack in our DFT code, 10 runs (370 atoms): 217 to 728 s each on 16 vCPUs (Intel Xeon)."]}